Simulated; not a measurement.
{"formula": "La3Cu2CoO9", "space_group": "P-3m1", "property": "band gap", "method": {"name": "HSE06, without phonons or spin–orbit coupling", "program": "dft", "known_error": "In our tests HSE06 left no gap in two magnets that are measured to have one of about 1 eV or more."}, "notes": ["The calculation keeps the crystal's symmetry, so it could miss a gap that needs orbitals or charges to order, or atoms to pair.", "The remaining notes are on the crystal's structure and ground state.", "r²SCAN binds monovalent Cu in oxides too weakly against divalent Cu and the metal, by about 0.1 eV for each Cu atom in our test against measurement. So it makes Cu₂O unstable against CuO and Cu, though the real one is stable.", "r²SCAN+U can choose the wrong magnetic order, or give one to a crystal that really has none."], "caution": "The crystal's structure or ground state is in some doubt; see the notes after the results.", "structure": {"cell": {"a": 5.43, "c": 6.659}, "sites": [["La", "1a", 0, 0, 0], ["La", "2d", "1/3", "2/3", 0.3325], ["Cu", "2d", "1/3", "2/3", 0.8335], ["Co", "1b", 0, 0, 0.5], ["O", "3e", 0.5, 0, 0], ["O", "6i", 0.1637, 0.8363, 0.6643]], "relaxed_in": "r²SCAN+U (U = 2.3 eV on Co)", "starting_structure": "a calculated one from the Alexandria database"}, "values": {"band_gap_eV": 0.0, "sizes_of_the_largest_moments_within_atomic_spheres_μB": {"Co": 1.41, "Cu": 0.88, "O": 0.22}}, "ground_state": {"method": "r²SCAN+U", "program": "dft", "energy_above_hull_meV_per_atom": 41, "band_gap_eV": 0.0, "magnetic_order": "antiferromagnetic"}, "notes_on_the_results": {"notes": ["The valence and conduction bands overlap, by at least 0.08 eV.", "The remaining notes are on the crystal's structure and ground state.", "In its magnetic order, a distortion strains the crystal by up to 0.7% and shifts atoms by up to 0.01 Å, which is averaged out in the structure that is given.", "The crystal comes out as a metal with its U, which suits insulators: a U favours moments, and an order of charges or orbitals that would open a gap can be missed."]}, "run_times": {"this_property": ["HSE06 single point with band energies, 2 runs (30 atoms, 48 k-points, bands at 10 k-points, spin-polarised): 2.1 to 2.5 min each on 32 vCPUs (AMD EPYC).", "PBEsol+U single point, 6 runs (30 atoms, 8 k-points, spin-polarised): 13 to 36 s each on 4 vCPUs (AMD EPYC), summing to 2.8 min.", "PBEsol+U search for the lowest filling of the orbitals (30 atoms, 8 k-points, spin-polarised, light settings): 6.7 min on 4 vCPUs (AMD EPYC).", "Together these used 3.1 vCPU-hours."]}}